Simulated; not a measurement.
{"formula": "YSeF", "space_group": "P2_1/m", "property": "point defect", "of": {"defect": "interstitial H"}, "method": {"name": "r²SCAN supercell at one k-point, searched from several starting structures in PBEsol, corrected for its size, and set against HSE06's band edges", "program": "VASP 6.6.1, with our DFT code for the band edges and the permittivity, and pydefect 0.10.1 for the correction", "known_error": "Hydrogen's levels were 0.07 eV from measured ones on average in eight semiconductors, though in wide gaps it came out deep where a shallow state is also seen; formation energies were 0.5 eV off for Schottky and Frenkel pairs, nearly all in halides, and a like calculation of neutral oxygen vacancies was 0.8 eV off."}, "notes": ["Charges from +1 to −3 were calculated, in a supercell of 72 atoms whose images lie 10.0 Å apart. There, at one mean-value k-point, away from Γ, VASP relaxed 18 defect structures with PBEsol, and then, with r²SCAN, the best at each charge that the defect held. A relaxation stops, often at its first step in the second functional, once it is predicted to gain under 4 meV more in the first or 8 meV in the second, and that gain is counted. One that runs out of steps may have up to 50 meV left. The size correction (after Kumagai and Oba) uses a static permittivity of 12.8 to 13.7 by axis.", "H₂ is taken as no richer than at 1000 K and 1 bar, and all else is at 0 K. Steam and hydrogen's other gaseous compounds are counted only as solids at 0 K, so in a crystal that hydrogen reduces easily the true formation energy is higher.", "The remaining notes are on the crystal's structure and ground state.", "The gap in r²SCAN is typically 20 to 30% too narrow, by our tests."], "caution": "Some of these results are doubtful; see the notes after them.", "values": {"host_band_gap_eV": 3.05, "stable_charges": [1, -1], "transition_levels": [{"charges": "+1/-1", "above_valence_band_eV": 1.65, "below_conduction_band_eV": 1.4}], "formation_energy_with_fermi_level_at_valence_band_top_eV": {"+1": 0.32, "0": 2.73, "-1": 3.62, "-2": 6.91, "-3": 10.65}, "formation_energy_with_fermi_level_in_mid_gap_eV": 1.85, "growth_for_these_energies": {"favours_the_defect": "most", "chemical_potentials_from_elements_at_0_K_eV": {"H": -0.71}, "in_equilibrium_with": ["H₂ gas at 1000 K and 1 bar"]}}, "structure": {"cell": {"a": 9.982, "b": 4.086, "c": 13.033, "beta": 104.73}, "sites": [["Y", "2e", 0.0389, 0.25, 0.3799], ["Y", "2e", 0.377, 0.25, 0.8864], ["Y", "2e", 0.5443, 0.25, 0.3726], ["Y", "2e", 0.8831, 0.25, 0.8609], ["Se", "2e", 0.1602, 0.25, 0.9885], ["Se", "2e", 0.3289, 0.25, 0.4819], ["Se", "2e", 0.5868, 0.25, 0.7708], ["Se", "2e", 0.7579, 0.25, 0.2642], ["F", "2e", 0.0859, 0.25, 0.2062], ["F", "2e", 0.5503, 0.25, 0.0444], ["F", "2e", 0.9128, 0.25, 0.6935], ["F", "2e", 1.0189, 0.25, 0.5501]], "relaxed_in": "r²SCAN", "starting_structure": "a calculated one from the Materials Project"}, "ground_state": {"method": "r²SCAN", "program": "our DFT code", "energy_above_hull_meV_per_atom": 12, "magnetic_order": "none"}, "notes_on_the_results": {"notes": ["Aligned by the mean electrostatic potential, HSE06's valence-band top lies 0.29 eV below r²SCAN's, and its conduction-band bottom 0.19 eV above r²SCAN's, whose gap is 2.58 eV with the supercell's settings. Unless it is said below, a deep level stays put while those edges move, so its depth changes by that edge's shift.", "The level (+1/−1) takes more than one electron at once (negative U), and there the charge 0 lies 0.75 eV higher.", "At a charge of +1, it has 1 Se at 1.53 Å. At a charge of −1, it has 3 Y at 2.22 to 2.25 Å and 1 Se at 2.53 Å.", "At a charge of −3, where it isn't stable, the last carriers may be the band's own, which only so small a cell holds near the defect. Only its likeliest places were calculated, so a lower one may have been missed. Only the nearest neighbours are listed, so longer bonds may be left out. HSE06 often makes so wide a gap too narrow, by a few tenths of an eV or, in the widest, by over 2 eV, so levels may lie further from one edge or both than is given, and one just inside the true gap may be missed. The edges' error also passes into the formation energies of charged states, and of those with a shallow or localised carrier."]}, "run_times": {"this_property": ["Our DFT code, r²SCAN single point (24 atoms, 18 k-points): 19 s on 4 vCPUs (AMD EPYC).", "Our DFT code, HSE06 single point with band energies (24 atoms, 18 k-points, bands at 2 k-points): 4.5 min on 16 vCPUs (AMD EPYC).", "Our DFT code, r²SCAN single point with band energies (24 atoms, 36 k-points, bands at 4 k-points): 11 s on 16 vCPUs (AMD EPYC).", "Our DFT code, r²SCAN DFPT Γ-point phonons, permittivity and Born charges with their ground state (24 atoms, 36 k-points, further k-points of its own for the field's response): 3.0 min on 16 vCPUs (AMD EPYC).", "pydefect, finite-size charge corrections, 20 runs: 2 to 3 s each on 4 vCPUs, summing to 42 s.", "Its runs, timed or not, include those on the perfect crystal, and any on an element, but not those behind its hull of competing phases."]}}